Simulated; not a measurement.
{"material": "rutile TiO₂ with 1 Lu for Ti and 1 F for O in 8 formula units, in the lowest arrangement found, stress-free", "wanted": "its permittivity, soft modes and gap, as a capacitor's dielectric", "series": ["rutile TiO₂ with 1 M for Ti and 1 F for O in 8 formula units, in the lowest arrangement found, stress-free: M changes", "rutile TiO₂ with 1 Lu for Ti in 8 formula units, made neutral, in the lowest arrangement found, stress-free: what makes it neutral changes", "rutile TiO₂ with n times 1 Lu for Ti and 1 F for O, in the lowest arrangement found, stress-free: the share changes"], "method": "Plane-wave PAW DFT in VASP 6.6.1 (a patched build, r10), at 0 K and without spin, in a neutral periodic cell, Ti₇LuO₁₅F. It has a cutoff of 600 eV, mostly the GW potentials, a correction for Pulay stress, and 16 k-points, moved a quarter of a step off Γ. The 4f shell of Lu is held in the core. The learned potential PET-MAD relaxed all 5 distinct arrangements of the added and missing atoms. It then searched for distortions from 184 shaken starts, and PBEsol relaxed its lowest 5 minima and went on from the lowest. The arrangements had two searches, of which the second and longer favoured symmetric ones, and replaced the first only if PBEsol put it 3 meV per formula unit lower. Each functional relaxed the atoms and the lattice itself, and went on downhill wherever a vibration at Γ was unstable, alone or with a strain, whose stiffness was taken from the learned potential. So only distortions with this cell's period were tried. Force constants are by central differences: along all 69 directions in PBEsol, and along the soft and polar ones (13 in r²SCAN+rVV10 and 15 in the LDA) in the others, with PBEsol's between the rest. Optical permittivities and Born charges are by perturbation theory, which VASP doesn't have for meta-GGAs. So each permittivity that is labelled r²SCAN+rVV10 has that functional's structure and forces, but PBEsol's optical part and Born charges on that structure. For fields of 1 MV/cm, the atoms are relaxed at fixed strain under the field's forces on their zero-field Born charges, with the symmetry that the field leaves. Gaps are on a finer mesh through Γ. A hybrid's is for the r²SCAN+rVV10 structure, as PBEsol's gap there plus the hybrid's change from it on a coarse mesh. The dielectric-dependent hybrid is PBE0 with its share of exact exchange set to 1 over PBEsol's mean optical permittivity there.", "definitions": "Permittivities are relative and at fixed strain, for one domain with classical ions at 0 K, and have no part from moving walls, hopping defects or carriers. a, b and c are the conventional axes of the ideal rutile structure, as this cell deforms them. Where it shears them, values along a, b and c are along the three perpendicular directions that lie nearest to them. A mean is a third of the trace. A numerical range is for every force constant being 0.1 eV/Å² stiffer or softer, and a permittivity is given as over a value where a direction that carries a dipole is too flat to resolve. The permittivity between two fields is the change in electric displacement over the change in field, each applied to the relaxed cell. An axis's soft mode is the lowest transverse vibration that gives at least a tenth of the ions' permittivity along it, or else the one that gives most. Where several give about a tenth, a slight change in the forces can change which that is. A negative frequency is an imaginary one. A polar distortion is one that allows a polarisation which the ions on their ideal sites wouldn't, and may be only a dopant's off-centring. Shifts are from the nearest ideal sites, less the anions' mean shift. Their polarisation has no part from the electrons, and includes that of the atoms that move around a dopant or vacancy, which isn't ferroelectricity. Space groups hold within 0.012 Å, and coordinations are Hoppe's effective ones. A cell's framework is the bonds of the cations on Ti's sites, up to 1.3 times each one's mean length. The cell counts as its phase while it keeps most of the ideal framework's bonds, gains few others, and keeps roughly its shape, so it may be tilted, distorted, or rebuilt around a dopant.", "known_errors": ["Against measurements, where the first method is judged by marks that were set beforehand. In these checks alone, a cell with any polar distortion counts as having a 1/ε of 0, since none of the measured crystals is ferroelectric.", "1/ε of rutile, anatase, SnO₂ and GeO₂ at room temperature, in r²SCAN+rVV10, PBEsol and the LDA: 7 values are off by a mean 27%, 31% and 21%, or with signs −23%, −31% and −19% (mark 20%). That misses.", "1/ε of rutile, titanates and BaZrO₃ under 50 K, in r²SCAN+rVV10, PBEsol and the LDA: 6 values are off by a mean 32%, 49% and 31%, or with signs −27%, −49% and −2.7% (mark 20%). That misses.", "1/ε between undoped oxides or their axes, in r²SCAN+rVV10, PBEsol and the LDA: 20 changes are off by 23%, 24% and 26% of their mean size (mark 50%); the sign is right in 20, 20 and 20 of 20 (mark 80%). That passes. Scored again afterwards, with each polar cell's own permittivity: 20 changes are off by 24%, 26% and 26% of their mean size; the sign is right in 20, 19 and 20 of 20.", "1/ε with doping or alloying, in rutile, perovskites and MgO, where Al in rutile has only a sign, in r²SCAN+rVV10, PBEsol and the LDA: 7 changes are off by 132%, 122% and 136% of their mean size (mark 50%); the sign is right in 8, 5 and 7 of 10 (mark 80%). That misses. Scored again afterwards, with each polar cell's own permittivity: 7 changes are off by 62%, 72% and 63% of their mean size; the sign is right in 8, 6 and 7 of 10.", "SrTiO₃'s permittivity between ±1 MV/cm at room temperature, from a fit that is probably extrapolated, and which of two directions in rutile a field lowers more, in r²SCAN+rVV10, PBEsol and the LDA: 1 value is off by 39%, 54% and 17%, or with signs 39%, 54% and 17% (mark 30%); the sign is right in 1, 1 and 1 of 1 (mark 100%). That misses.", "Undoped oxides' soft modes at room temperature, in r²SCAN+rVV10, PBEsol and the LDA: 11 values are off by a mean 17%, 27% and 15%, or with signs −14%, −27% and −9% (mark 15%). That misses.", "Undoped oxides' lattice constants at room temperature, in r²SCAN+rVV10, PBEsol and the LDA: 12 values are off by a mean 0.2%, 0.3% and 1.2%, or with signs −0.2%, −0.3% and −1.2% (mark 0.5%). That passes.", "Undoped oxides' optical permittivity, which for the first method is PBEsol's on its structure, in r²SCAN+rVV10, PBEsol and the LDA: 7 values are off by a mean 15%, 16% and 15%, or with signs 15%, 16% and 15% (mark 10%). That misses.", "Undoped oxides' gaps, mostly optical ones, in HSE06, the dielectric-dependent hybrid, r²SCAN+rVV10, PBEsol and the LDA: 18 values are off by a mean 8%, 6%, 29%, 42% and 40%, or with signs −2.6%, 3.0%, −29%, −42% and −40% (mark 10%); 11 changes are off by 38%, 20%, 38%, 48% and 43% of their mean size (mark 50%); the sign is right in 10, 11, 10, 9 and 10 of 11 (mark 80%). That passes.", "Undoped rutile TiO₂ is much too soft here. Its permittivity in r²SCAN+rVV10 is about 270 along a and 440 along c, against a measured 90 and 167 at room temperature, and 115 and 251 at 4 K (Samara and Peercy). So it probably turns polar too readily with strain or dopants. In PBEsol even the stress-free crystal distorts, by its vibration at (½, ½, ¼), which the real one doesn't.", "A ferroelectric cell's permittivity is that of one frozen domain. So a dopant or strain that makes it more polar can lower it here, and yet raise it at room temperature, by bringing the Curie point nearer. No such permittivity has a check against measurements.", "A finer k-mesh moved a soft mode's force constant by up to 0.1 eV/Å² in rutile, anatase and SrTiO₃, which is about 3% of a permittivity of 100, and 30% of one of 1,000. Equivalent axes can differ by as much. Four cases were repeated whole on finer meshes, which moved their gaps by under 1%.", "In the first 63 repeats in Quantum ESPRESSO, with other potentials, PBEsol's 1/ε differed by a median 3%. Soft crystals differed more: KTaO₃'s permittivity was about 330 here and 2,500 there, and BaO's 109 and 75.", "A doped cell is one arrangement, and not an average over them. So the arrangement, and the cell's shape, can decide the sign of a change, and of a trend with the share.", "The learned potential slightly favours polar forms. Of the first 135 cells that were searched again from another seed, two ended lower, by 1 and 4 meV per formula unit. "], "static_permittivity_along_a_b_c": {"r²SCAN+rVV10": [94.9, 94.9, 81.7], "PBEsol": [100, 100, 90.8], "LDA": [88.8, 88.8, 80.2]}, "mean_static_permittivity": {"r²SCAN+rVV10": 90.5, "PBEsol": 97.1, "LDA": 85.9}, "principal_static_permittivities": {"r²SCAN+rVV10": [67.4, 81.7, 122], "PBEsol": [66.4, 90.8, 134], "LDA": [76.5, 80.2, 101]}, "optical_permittivity_along_a_b_c": {"PBEsol on the r²SCAN+rVV10 structure": [6.38, 6.38, 7.31], "PBEsol": [6.31, 6.31, 7.26], "LDA": [6.48, 6.48, 7.39]}, "along b (the most polarisable axis in PBEsol)": {"static_permittivity's_numerical_range": {"r²SCAN+rVV10": [91.2, 99.2], "PBEsol": [95.9, 105], "LDA": [85.5, 92.5]}, "permittivity_between_fields_of_±1_MV_per_cm": {"r²SCAN+rVV10": 94.0, "PBEsol": 97.4, "LDA": 90.0}, "polarisation_gained_in_each_field_uC_per_cm2": {"r²SCAN+rVV10": [8.28, 8.19], "PBEsol": [8.78, 8.29], "LDA": [7.65, 8.11]}, "energy_stored_in_each_field_J_per_cm3": {"r²SCAN+rVV10": [4.1, 4.07], "PBEsol": [4.35, 4.04], "LDA": [3.8, 4.14]}}, "soft_mode_along_a_b_c_per_cm": {"r²SCAN+rVV10": [164, 164, 124], "PBEsol": [96, 96, 119], "LDA": [79, 79, 180]}, "its_share_of_the_ions'_permittivity": {"r²SCAN+rVV10": [0.15, 0.15, 0.11], "PBEsol": [0.12, 0.12, 0.15], "LDA": [0.13, 0.13, 0.45]}, "the_cell's_lowest_and_highest_optical_vibration_per_cm": {"PBEsol": [57, 793]}, "gap_eV": {"r²SCAN+rVV10": 2.46, "PBEsol": 2.11, "LDA": 2.05, "HSE06": 3.69, "dielectric-dependent hybrid": 3.49}, "dielectric-dependent_hybrid's_share_of_exact_exchange": 0.15, "space_group": {"r²SCAN+rVV10": "Imm2, whose arrangement is itself polar", "PBEsol": "Imm2, whose arrangement is itself polar", "LDA": "Imm2, whose arrangement is itself polar"}, "a_b_c_A": {"r²SCAN+rVV10": [4.636, 4.636, 3.017], "PBEsol": [4.646, 4.646, 3.007], "LDA": [4.595, 4.595, 2.988]}, "angles_deg": {"r²SCAN+rVV10": [90.0, 90.0, 91.7], "PBEsol": [90.0, 90.0, 91.9], "LDA": [90.0, 90.0, 91.5]}, "volume_per_formula_unit_A3": {"r²SCAN+rVV10": 32.41, "PBEsol": 32.44, "LDA": 31.53}, "mean_polar_shift_of_Ti_along_a_b_c_A": {"r²SCAN+rVV10": [0.027, -0.027, 0.0], "PBEsol": [0.028, -0.028, 0.0], "LDA": [0.029, -0.029, 0.0]}, "polarisation_of_the_ions'_shifts_by_formal_charges_uC_per_cm2": {"r²SCAN+rVV10": 5.5, "PBEsol": 5.6, "LDA": 6.3}, "what_explains_them_in_r²SCAN+rVV10": {"by_element": {"Lu": {"mean_bond_A": 2.135, "shortest_bond_A": 2.102, "coordination": 6.0, "largest_shift_A": 0.07, "mean_PBEsol_born_charge_along_a_b_c_e": [3.93, 3.93, 5.03]}, "Ti": {"mean_bond_A": 1.945, "shortest_bond_A": 1.79, "coordination": 5.6, "largest_shift_A": 0.18, "mean_PBEsol_born_charge_along_a_b_c_e": [5.89, 5.89, 6.93]}, "F": {"largest_shift_A": 0.02, "mean_PBEsol_born_charge_along_a_b_c_e": [-1.57, -1.57, -1.79]}, "O": {"largest_shift_A": 0.2, "mean_PBEsol_born_charge_along_a_b_c_e": [-2.9, -2.9, -3.45]}}, "framework's_bonds": {"ideal": 48, "lost": 0, "new": 0}, "valence_edge": {"over_the_mean_potential_at_the_oxygen_cores_eV": 122.64, "elements'_shares": {"O": 0.97}}, "conduction_edge": {"over_the_mean_potential_at_the_oxygen_cores_eV": 125.09, "elements'_shares": {"Ti": 0.93, "O": 0.06}}}, "changes": {"from": "rutile TiO₂, stress-free", "1000 over the mean static permittivity": {"r²SCAN+rVV10": 7.9, "PBEsol": 8.2, "LDA": 7.5, "methods_agree_on_the_sign": "yes"}, "the permittivity between fields of ±1 MV/cm along the most polarisable axis": {"r²SCAN+rVV10": -210.0, "PBEsol": -317.6, "LDA": -182.0, "methods_agree_on_the_sign": "yes"}, "the gap, in eV": {"r²SCAN+rVV10": 0.25, "PBEsol": 0.24, "LDA": 0.21, "HSE06": 0.29, "dielectric-dependent hybrid": 0.49, "methods_agree_on_the_sign": "yes"}}, "r²SCAN+rVV10_structure": {"cell_A": [[4.567, 4.566, 0.0], [4.704, -4.704, 0.0], [-4.635, 0.069, -6.034]], "fractional_positions": {"Lu": "0.3750 0.8633 0.7500", "Ti": "0.1218 0.6389 0.2435; 0.8750 0.3511 0.7500; 0.2409 0.2619 0.4818; 0.6282 0.1454 0.2565; 0.9989 0.9886 0.9978; 0.7511 0.7408 0.5022; 0.5091 0.5300 0.0182", "F": "0.3750 0.1813 0.7500", "O": "0.3750 0.5473 0.7500; 0.0301 0.7375 0.4695; 0.4394 0.7375 0.4695; 0.1284 0.3247 0.2568; 0.1258 0.9317 0.2516; 0.1920 0.4929 0.9925; 0.8750 0.0647 0.7500; 0.8750 0.6847 0.7500; 0.5580 0.2504 0.5075; 0.9495 0.2504 0.5075; 0.6242 0.4301 0.2484; 0.3106 0.0180 0.0305; 0.7199 0.0180 0.0305; 0.6216 0.8179 0.2432; 0.8005 0.4929 0.9925"}}, "run_times": ["a search with the learned potential PET-MAD, 3 runs (24 atoms): 114 to 177 s each on 16 vCPUs (AMD EPYC).", "a search with the learned potential PET-MAD, 3 runs (24 atoms): 138 to 153 s each on 32 vCPUs (AMD EPYC, Intel Xeon).", "PBEsol relaxation in VASP, 15 runs (24 atoms): 69 to 870 s each on 16 vCPUs (AMD EPYC, Intel Xeon).", "PBEsol forces on displaced atoms in VASP, 6 runs (24 atoms): 973 to 1,540 s each on 16 vCPUs (AMD EPYC, Intel Xeon).", "r²SCAN+rVV10 relaxation in VASP, 4 runs (24 atoms): 408 to 1,333 s each on 16 vCPUs (AMD EPYC, Intel Xeon).", "PBEsol permittivity and Born charges by perturbation theory in VASP, 3 runs (24 atoms): 638 to 1,647 s each on 16 vCPUs (AMD EPYC).", "r²SCAN+rVV10 forces on displaced atoms in VASP, 8 runs (24 atoms): 712 to 1,324 s each on 16 vCPUs (AMD EPYC, Intel Xeon).", "r²SCAN+rVV10 relaxation under constant forces in VASP, 3 runs (24 atoms): 763 to 1,950 s each on 16 vCPUs (AMD EPYC, Intel Xeon).", "r²SCAN+rVV10 levels on a fine mesh in VASP (24 atoms): 762 s on 16 vCPUs (AMD EPYC).", "PBEsol relaxation under constant forces in VASP, 2 runs (24 atoms): 454 to 459 s each on 16 vCPUs (AMD EPYC).", "PBEsol levels on a fine mesh in VASP, 4 runs (24 atoms): 184 to 436 s each on 16 vCPUs (AMD EPYC, Intel Xeon).", "LDA relaxation in VASP, 3 runs (24 atoms): 77 to 398 s each on 16 vCPUs (AMD EPYC, Intel Xeon).", "LDA forces on displaced atoms in VASP, 6 runs (24 atoms): 100 to 1,098 s each on 16 vCPUs (AMD EPYC, Intel Xeon).", "LDA permittivity and Born charges by perturbation theory in VASP (24 atoms): 1,165 s on 16 vCPUs (AMD EPYC).", "LDA relaxation under constant forces in VASP, 2 runs (24 atoms): 224 to 347 s each on 16 vCPUs (AMD EPYC).", "LDA levels on a fine mesh in VASP (24 atoms): 316 s on 16 vCPUs (Intel Xeon).", "HSE06 single point in VASP, 3 runs (24 atoms): 558 to 802 s each on 32 vCPUs (AMD EPYC).", "dielectric-dependent hybrid single point in VASP (24 atoms): 436 s on 32 vCPUs (AMD EPYC)."]}